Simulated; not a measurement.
{"property": "capture of carriers at a defect's level", "host": "α-quartz SiO₂", "formula": "SiO2", "space_group": "P3_221", "defect": "Tc on a site of Si", "symbol": "Tc_Si", "level": "(0/-1)", "series": ["Capture at the levels of Tc_Si in α-quartz SiO₂", "Capture at the (0/-1) level of Tc_Si in α-quartz SiO₂, alone and with a neighbouring defect", "Capture at the (0/-1) level of defects on a site of Si in α-quartz SiO₂", "Capture at the (0/-1) level of Tc on a cation's site, in several hosts"], "method": "Every value is calculated by DFT, and not measured, in our plane-wave PAW DFT code. Each is under its method's name: the screened hybrid HSE06; DD-r²SCAN, which is r²SCAN with a share of 1/ε∞ = 0.417 of unscreened exact exchange; the middle-range hybrid HISS; or plain r²SCAN, whose gap is too narrow. The cell has 144 sites, on r²SCAN's lattice, with one mean-value k-point and smooth cutoffs centred on 510 eV (HSE06 and HISS) and 540 eV (DD-r²SCAN and r²SCAN). Each charge's start came from a search of many sites, shapes and spins in r²SCAN and HSE06. HSE06 relaxed those starts. To find two states that a downhill path joins, one charge's structure is then given the other charge and relaxed. Each method relaxed both states at those spins, and followed each along the line through the minima, with closed shells kept unpolarised. Lower electronic states were searched for at both minima's structures, and not at the other points. The points take a looser SCF tolerance than the default, which moved a test's energy by under 0.2 meV. Where the carrier leaves its orbital on the defect, the difference of the two curves is extended as a straight line. Levels have Kumagai and Oba's correction (Phys. Rev. B 89, 195205), and count from that method's own band edges. The ions beyond the cell are added, as a second vibration that a point charge displaces, to the relaxation energies, Huang–Rhys factors, light, barriers and cross-sections. Cross-sections follow Alkauskas, Yan and Van de Walle (Phys. Rev. B 90, 075202), on each method's anharmonic curves. All take HSE06's electron–phonon coupling with the bands within 26 meV of the edge, uncorrected for the cell's charge, and a point charge's Sommerfeld factor at HSE06's harmonic mean mass. That analysis is by our own code. There is no spin–orbit coupling, dispersion term, vibrational entropy or narrowing of the gap by vibrations.", "lab_check": {"result": "This kind missed most of the marks that were set before it was compared with measurements. Only its levels passed. The figures are HSE06's, mostly for Si, Ge and GaN, and no gate oxide or silicon nitride was checked.", "levels": "Passed in HSE06 and DD-r²SCAN, and missed in the other two. 55 of 57 were found, and missed by 0.13 eV on average (10% of the gap), and by up to 0.67. DD-r²SCAN's missed by 0.13, HISS's by 0.18 and r²SCAN's by 0.28. Differences within a host missed by 0.14 eV, which is 90% of their mean size, though those over 0.2 eV had the right sign in 93% of pairs. The only three in oxides (Ga₂O₃ and ZnO) were all about 0.4 eV too shallow (34 to 71% of their depth). HSE06's gaps of GaN and AlN are 8% too narrow, and the other hybrids' 5 to 16% too wide. Oxides' gaps may be further off.", "relaxation_energies": "Missed. 20 were too large by 0.17 eV on average (53% of the measured mean), as an offset and not a factor, and the other hybrids' were larger still. In GaN about 0.07 eV of that comes from how the measured ones are defined. Changes within a host were good to 28%, and those over 0.1 eV had the right sign in 96% of pairs. Ten phonon energies were 37% too low, largely as they leave out the ions beyond the cell.", "light": "Missed. All 16 energies were too low, by 0.45 eV on average (17%; DD-r²SCAN's missed by 12% and HISS's by 11%) and by up to 1.3 in ZnO, though changes over 0.2 eV within a host all had the right sign. Ten widths in GaN were within 11% on average, but their order was unreliable.", "cross_sections": "Missed badly. 30 of 44 got a value. The 16 that release under three times their relaxation energy were off by a median factor of 10, and by up to 10⁵. The other 14 were off by a median factor of about 6,000, and by up to 10¹⁰ or more, nearly all too low, as were all 7 at attractive centres.", "barriers": "Missed. The cross-sections' own had a value for only 11, which missed by 0.02 eV on average, or as much as their size. Of the 16 classical barriers on the curves, 8 were under 0.1 eV, and the rest were 0.12 to 2.3 eV. So a high barrier or a small cross-section here doesn't show that the real capture is slow."}, "known_error": "A random sample, of 69 levels of 25 defects, was repeated in HSE06 in a cell about twice as large, at one k-point. In gaps over 2 eV the levels moved by 0.3% of the gap on average, the relaxation energies by 1.5% of their mean and the barriers by 5% of theirs. In narrower gaps those were 1.3%, 7% and 27%, the last mostly in a few cases. Cross-sections typically moved under twofold, but at worst by over 10⁵ (in Ge). By the later, fuller set of those repeats, about one in nine distances between the minima, and one in seven Huang–Rhys factors, moved by 10% or more. Searching 26 crossings in all coordinates changed their barriers by about 20% of their mean, and lowered 5 by over 0.1 eV. In a small cell, VASP's HSE06 repeated 172 sums of the two relaxation energies to 0.3% of their mean in the wider gaps, and to 0.5% in the narrower. In one more it ended in another electronic state, and was 55% higher. A barrier that rests on an extended curve is rough. Searching 47 defects again, with three times the random moves, found a state that was over 0.1 eV lower at 5 of their 154 stable charges (3%), all in oxides.", "definitions": "Q is the mass-weighted distance along the straight line from the higher charge's minimum (x = 0) to the lower's (x = 1). A charge's relaxation energy is its energy at the other's structure above its own minimum. Its phonon energy is from the cell's curvature along Q about that minimum, and its Huang–Rhys factor counts the phonons in its relaxation. A barrier on the curves is the least classical energy at which the two states meet, with the carrier at its band's edge. Tunnelling or a crossing off the line can make a real activation energy far lower, and a repulsive centre's field adds to it. Marcus's is (released − λ)²/4λ, for the mean relaxation energy λ, where the two are within twofold. A capture is inverted if it releases more than the final charge's relaxation energy. Light's energies are vertical ones, between the level and that band's edge. They're given where they lie in the gap and both charges keep the carrier on the defect, and don't show that it glows. A width is at half height, for a Gaussian. It takes one vibration along the line for all those in the cell, and so is narrower than they would give wherever soft and stiff ones both take part. A cross-section is for direct capture by many phonons alone, into one final structure, and is the coefficient over √(3kT/m), with the density-of-states mass. It leaves out capture through excited or hydrogen-like states, other vibrations, Auger capture and light, so a real one can be far larger. The carrier is taken to be in its band, though many oxides trap holes by themselves. A host's atom between the sites, with an empty site beside it, has sometimes just swung aside by about 1 Å, with its bonds whole. A small v is a vacancy.", "notes_with_values_in_HSE06_unless_they_name_another_method": ["Some of these results are doubtful; see the notes after them."], "band_gap_eV": {"HSE06": 7.82, "DD-r²SCAN": 10.58, "HISS": 8.97, "r²SCAN": 6.61}, "level_above_valence_band_eV": {"HSE06": 4.98, "DD-r²SCAN": 6.29, "HISS": 5.44, "r²SCAN": 4.27}, "distance_between_the_minima_u½Å": {"HSE06": 4.8, "DD-r²SCAN": 5.24, "HISS": 5.05, "r²SCAN": 4.58}, "longest_move_of_an_atom_Å": {"HSE06": 0.44, "DD-r²SCAN": 0.46, "HISS": 0.45, "r²SCAN": 0.44}, "part_of_each_relaxation_energy_from_ions_beyond_the_cell_eV": 0.33, "states": [{"charge": 0, "net_spin_μB": 3, "structure_in_HSE06": "One Tc lies on a 4-fold site of Si, with 4 O at 1.85 to 1.89 Å.", "relaxation_energy_eV": {"HSE06": 1.61, "DD-r²SCAN": 1.79, "HISS": 1.73, "r²SCAN": 1.5}, "phonon_energy_meV": {"HSE06": 20, "DD-r²SCAN": 20, "HISS": 20, "r²SCAN": 20}, "Huang_Rhys_factor": {"HSE06": 67.0, "DD-r²SCAN": 77.0, "HISS": 73.0, "r²SCAN": 61.0}}, {"charge": -1, "net_spin_μB": 4, "structure_in_HSE06": "One Tc lies on a 4-fold site of Si, with 4 O at 1.94 to 1.97 Å.", "relaxation_energy_eV": {"HSE06": 1.56, "DD-r²SCAN": 1.72, "HISS": 1.67, "r²SCAN": 1.45}, "phonon_energy_meV": {"HSE06": 25, "DD-r²SCAN": 24, "HISS": 25, "r²SCAN": 25}, "Huang_Rhys_factor": {"HSE06": 52.0, "DD-r²SCAN": 60.0, "HISS": 57.0, "r²SCAN": 48.0}}], "electron_capture": {"reaction": "Tc_Si(0) + e⁻ → Tc_Si(-1)", "centre": "neutral", "energy_released_eV": {"HSE06": 2.84, "DD-r²SCAN": 4.29, "HISS": 3.54, "r²SCAN": 2.34}, "barrier_rests_on_an_extended_curve_in": "HSE06 and HISS", "barrier_on_the_curves_eV": {"DD-r²SCAN": "not found, as the level stops moving"}, "Marcus's_barrier_eV": {"HSE06": 0.25, "DD-r²SCAN": 0.91, "HISS": 0.49, "r²SCAN": 0.13}, "emitted_light_eV": {"HSE06": 1.28, "DD-r²SCAN": 2.57, "HISS": 1.86, "r²SCAN": 0.88}, "its_width_at_0_K_eV": {"HSE06": 0.57, "DD-r²SCAN": 0.57, "HISS": 0.58, "r²SCAN": 0.56}, "absorbed_light_that_frees_the_carrier_eV": {"HSE06": 4.45, "DD-r²SCAN": 6.08, "HISS": 5.27, "r²SCAN": 3.84}, "doubts_on_the_cross_section": "The coupling along the line is very weak, as it is where symmetry forbids it, so other vibrations, or a band just past the edge, may carry the capture. With the coupling at Tc_Si(0) instead, HSE06 gives 1.6e-22 cm².", "direct_multiphonon_cross_section_at_300_K_cm²": {"HSE06": 1.6e-20, "HISS": 1.8e-23, "r²SCAN": 5.4e-19}, "its_range_among_the_hybrids_in_decades": 2.9, "in_HSE06": {"coupling_eV_per_u½Å": 0.001, "coupling_taken_at": "Tc_Si(-1)", "Sommerfeld_factor_at_300_K": 1.0, "coefficient_at_300_K_cm³_per_s": 2.6e-13, "cross_section_cm²": {"150 K": 7.9e-21, "450 K": 3.2e-20}, "its_activation_energy_near_300_K_eV": 0.04}}, "hole_capture": {"reaction": "Tc_Si(-1) + h⁺ → Tc_Si(0)", "centre": "attractive", "energy_released_eV": {"HSE06": 4.98, "DD-r²SCAN": 6.29, "HISS": 5.44, "r²SCAN": 4.27}, "barrier_rests_on_an_extended_curve_in": "HSE06, DD-r²SCAN, HISS and r²SCAN", "barrier_on_the_curves_eV": {"DD-r²SCAN": "over 2.5", "HISS": "over 2.5"}, "Marcus's_barrier_eV": {"HSE06": 1.81, "DD-r²SCAN": "over 2.5", "HISS": 2.05, "r²SCAN": 1.32}, "emitted_light_eV": {"HSE06": 3.37, "DD-r²SCAN": 4.5, "HISS": 3.7, "r²SCAN": 2.77}, "its_width_at_0_K_eV": {"HSE06": 0.62, "DD-r²SCAN": 0.63, "HISS": 0.63, "r²SCAN": 0.61}, "absorbed_light_that_frees_the_carrier_eV": {"HSE06": 6.54, "DD-r²SCAN": 8.01, "HISS": 7.11, "r²SCAN": 5.72}, "doubts_on_the_cross_section": "In HSE06 the capture releases over three times its relaxation energy, where one vibration gives far too little, and other routes usually take over. An attractive centre often captures much faster through its hydrogen-like states.", "direct_multiphonon_cross_section_at_300_K_cm²": {"HSE06": "under 1e-24", "DD-r²SCAN": "under 1e-24", "HISS": "under 1e-24", "r²SCAN": 1.7e-23}, "in_HSE06": {"coupling_eV_per_u½Å": 0.019, "coupling_taken_at": "Tc_Si(0)", "Sommerfeld_factor_at_300_K": 63.0}}, "agreement_between_methods": {"the_level_lies": {"in the gap's upper half": "HSE06, DD-r²SCAN, HISS and r²SCAN"}, "the_lower_barrier_on_the_curves_is": {"the electron's": "HSE06, HISS and r²SCAN"}, "the_electron's_capture_is": {"inverted": "HSE06, DD-r²SCAN, HISS and r²SCAN"}, "the_hole's_capture_is": {"inverted": "HSE06, DD-r²SCAN, HISS and r²SCAN"}, "range_of_λ_among_the_hybrids_as_percent_of_its_mean": 10}, "atoms_in_HSE06": {"orbital_that_takes_the_carrier": "By Löwdin's projections at x = 0.5 and one k-point, which can make like atoms differ, it has 66% on Tc1 (mostly d), 13% on O2 (mostly p) and 13% on O1 (mostly p), and 0% on the half of the atoms that is furthest from the defect.", "bonds_and_near_distances_that_change_most_Å_from_0_to_-1": ["O2–Tc1 1.853 → 1.969", "O1–Tc1 1.852 → 1.965", "O4–Tc1 1.888 → 1.941", "O3–Tc1 1.886 → 1.937", "Si1–O2 1.618 → 1.581", "Si2–O1 1.617 → 1.580"], "columns": "atom | place at x = 0, in Å from the defect's middle | move to x = 1, in Å | moments at x = 0 and 1, in μB | Bader charges likewise", "nearest_atoms": ["Tc1 | 0.00 0.00 0.00 | -0.09 -0.12 0.00 | 2.29 3.27 | 2.19 1.85", "O1 | 0.00 -1.28 -1.34 | 0.14 0.20 -0.36 | 0.14 0.14 | -1.34 -1.48", "O2 | -1.10 -0.66 1.34 | 0.08 0.23 0.37 | 0.14 0.14 | -1.34 -1.49", "O3 | -1.18 1.38 -0.52 | -0.20 -0.17 -0.06 | 0.15 0.14 | -1.41 -1.49", "O4 | 1.80 -0.27 0.50 | -0.05 -0.17 0.04 | 0.15 0.14 | -1.41 -1.49", "Si1 | -2.62 -0.43 1.86 | 0.04 0.08 0.14 | 0.02 0.02 | 3.34 3.33", "Si2 | 0.95 -2.49 -1.85 | 0.01 0.08 -0.11 | 0.02 0.02 | 3.34 3.33"]}, "curves_in_HSE06": {"columns": "x | Q in u½Å | the cell's energy in eV above its own minimum, of Tc_Si(0) | of Tc_Si(-1). Brackets mark a point that the curve leaves out, as one charge's electrons are changing their state there or before it, and a dash one that wasn't obtained.", "points": ["-1.33 | -6.40 | 2.658 | –", "-1.05 | -5.05 | 1.465 | –", "-0.74 | -3.54 | 0.642 | (2.751)", "-0.35 | -1.68 | 0.133 | 1.942", "0.00 | 0.00 | 0.000 | 1.228", "0.25 | 1.20 | 0.070 | 0.761", "0.50 | 2.40 | 0.293 | 0.369", "0.75 | 3.60 | 0.690 | 0.099", "1.00 | 4.80 | 1.279 | 0.000", "1.30 | 6.25 | (2.240) | 0.162", "1.58 | 7.57 | – | 0.609", "1.87 | 8.96 | – | 1.400", "2.18 | 10.44 | – | 2.594"]}, "host_crystal": {"primitive_cell_Å": ["4.9192 0.0000 0.0000", "-2.4596 4.2602 0.0000", "0.0000 0.0000 5.4160"], "supercell_matrix": [[-2, 1, 0], [-2, -3, 0], [2, 1, 2]], "nearest_image_Å": 13, "means_over_directions_in_r²SCAN": {"optical_permittivity": 2.4, "static_permittivity": 4.5, "mean_longitudinal_optical_phonon_meV": 124}, "masses_of_one_band_and_valley_in_HSE06": {"electron": {"density_of_states": 0.49, "harmonic_mean": 0.49}, "hole": {"density_of_states": 4.2, "harmonic_mean": 3.0}}}, "notes_on_the_results": {"notes_with_values_in_HSE06_unless_they_name_another_method": ["One carrier changes the net spin by only 1 μB, so no single capture joins the two charges' lowest states.", "In DD-r²SCAN the level stops moving along the line before it reaches the conduction band. An excited state, which an extended curve may follow, or other motions could still take it there, so this doesn't show that electrons are captured slowly.", "A level that involves a strongly relaxed state can depend on the cell. "]}, "run_times": ["HSE06 relaxation and search for lower electronic states in our DFT code, 3 runs (144 atoms): 23 to 49 s each on one H100.", "HSE06 in our DFT code: both charges' relaxations, the points of both curves, and the searches for lower electronic states (144 atoms): 159 s on one H100.", "HSE06 relaxation of the perfect supercell, and band edges in the primitive cell, in our DFT code (144 atoms): 15 s on one H200.", "HSE06 electron–phonon couplings with the band edges in our DFT code (144 atoms): 133 s on one H100.", "DD-r²SCAN in our DFT code: both charges' relaxations, the points of both curves, and the searches for lower electronic states (144 atoms): 280 s on one H100.", "DD-r²SCAN relaxation of the perfect supercell, and band edges in the primitive cell, in our DFT code (144 atoms): 14 s on one H200.", "HISS in our DFT code: both charges' relaxations, the points of both curves, and the searches for lower electronic states (144 atoms): 221 s on one H100.", "HISS relaxation of the perfect supercell, and band edges in the primitive cell, in our DFT code (144 atoms): 24 s on one H200.", "r²SCAN in our DFT code: both charges' relaxations, the points of both curves, and the searches for lower electronic states (144 atoms): 542 s on 32 vCPUs (AMD EPYC).", "r²SCAN relaxation of the perfect supercell, and band edges in the primitive cell, in our DFT code (144 atoms): 10 s on 32 vCPUs (AMD EPYC)."]}